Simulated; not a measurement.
{"formula": "Ti4CuInN2", "space_group": "P-6m2", "property": "orbital make-up of the electronic states", "method": {"name": "r²SCAN, with Löwdin's projections of the states", "program": "our DFT code", "known_error": "In our tests on 61 crystals, our DFT code and VASP agreed within 0.05 eV on a centre and 1 point on a share nine times in ten, but another choice of orbitals often changes a share by 10 to 60% of itself, and typically moves a centre by 0.1 eV, or by 0.3 for an early metal's d and 0.7 for a metal's p."}, "notes": ["Our DFT code projects the states on free atoms' orbitals, made orthogonal by Löwdin's method, and our own script averages over energy, so counts and shares are approximate.", "A shell's centre is the mean energy of the middle 80% of its filled states, over all its element's atoms, and its marks are the means around their 10% and 90% points. Its count includes its share of the bonds, so a formally empty shell has one too.", "What a shell has below the lowest energy that is counted, as in the 2s bands of N, O and F, is left out, so its count can be short.", "Energies are from the Fermi level, and states are counted down to −12 eV, or −17 for In 5s. A shell may have gaps between its marks, so its centre is a mean and needn't be a level. Weight in a distant band can pull a mark far out, and the centre too.", "Densities of states are of both spins, and are converged to about 5%, except beside narrow peaks and in dips. Those at the Fermi level are averaged over about 0.1 eV, so beside a steep edge they take in its tail.", "The rest of the states lies in shells that aren't named, such as most elements' outer s, or in no orbital, as between the atoms. Most metals' empty p shells aren't projected on, so their neighbours' counts and shares take in part of that weight.", "These states are calculated without spin–orbit coupling, which would split In 5p."], "values": {"filled_shells": {"Ti 3d": {"electrons_per_atom": 2.7, "centre_eV": -2.39, "lower_mark_eV": -5.9, "upper_mark_eV": -0.3}, "Cu 3d": {"electrons_per_atom": 9.7, "centre_eV": -2.97, "lower_mark_eV": -3.5, "upper_mark_eV": -2.2}, "In 5s": {"electrons_per_atom": 1.1, "centre_eV": -5.95, "lower_mark_eV": -9.4, "upper_mark_eV": -2.1}, "In 5p": {"electrons_per_atom": 2.3, "centre_eV": -3.32, "lower_mark_eV": -7.6, "upper_mark_eV": -1.2}, "N 2p": {"electrons_per_atom": 4.1, "centre_eV": -5.56, "lower_mark_eV": -6.7, "upper_mark_eV": -4.5}}, "states_at_the_fermi_level_per_eV_per_atom": 0.55, "mean_states_per_eV_per_atom_in_ranges_from_the_fermi_level": {"−1.5 to 0 eV": 0.6, "−0.3 to 0 eV": 0.6, "0 to 0.3 eV": 0.47, "0 to 1.5 eV": 0.64}, "shares_at_the_fermi_level_percent": {"Ti 3d": 78, "Cu 3d": 5, "In 5p": 3, "N 2p": 3, "the rest": 11}, "states_at_the_fermi_level_per_eV_per_atom_of_its_element": {"Ti 3d": 0.86, "Cu 3d": 0.21, "In 5s": 0.014, "In 5p": 0.12, "N 2p": 0.058}}, "structure": {"cell": {"a": 3.028, "c": 13.449}, "sites": [["Ti", "2g", 0, 0, 0.3215], ["Ti", "2h", "1/3", "2/3", 0.1531], ["Cu", "1a", 0, 0, 0], ["In", "1d", "1/3", "2/3", 0.5], ["N", "2i", "2/3", "1/3", 0.2379]], "relaxed_in": "r²SCAN", "starting_structure": "a calculated one from the Open Quantum Materials Database"}, "ground_state": {"method": "r²SCAN", "program": "our DFT code", "energy_above_hull_meV_per_atom": 62, "magnetic_order": "none"}, "notes_on_the_results": {"notes": ["Within 1.5 eV of the Fermi level the density of states, per eV and atom and averaged over about 0.1 eV, is highest (1.15) at the upper end of that range. Within 1.5 eV of the Fermi level it is lowest (0.25) at −0.65 eV."]}, "run_times": {"this_property": ["Our DFT code, r²SCAN single point with density of states (8 atoms, 507 k-points, 3,125-point k-mesh for the density of states): 31 s on 4 vCPUs (AMD EPYC)."]}}